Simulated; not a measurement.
{"formula": "BaClF", "space_group": "P4/nmm", "property": "sound speeds, the Debye temperature, and rough estimates of the thermal conductivity", "method": {"name": "Christoffel's equation for sound, starting from the crystal as relaxed in MS2", "program": "VASP 6.6.1", "run_in": "MS2", "by_quantity": ["Debye temperature, longitudinal speed of sound, transverse speed of sound: MS2, from the elastic constants"], "in_general": "The elastic constants, from strained cells in the ground state's own method, give the speeds and the Debye temperature. Cahill's model gives the conductivity of a glass, and Slack's formula a rough one for the crystal, with no scattering calculated and the anharmonicity guessed from Poisson's ratio. In our test on 51 measured crystals, with r²SCAN's elastic constants, Slack's was typically off by a factor of 2.6, either way. The ground state's own program gives the stresses. Our own scripts fit the elastic constants to them, and apply the published formulas."}, "values": {"longitudinal_sound_speed_of_a_polycrystal_in_km/s": 3.98, "shear_sound_speed_of_a_polycrystal_in_km/s": 2.09, "Debye_mean_of_the_sound_speeds_in_km/s": 2.34, "highest_sound_speed_in_any_direction_in_km/s": 4.06, "lowest_sound_speed_in_any_direction_in_km/s": 1.87, "acoustic_impedance_of_a_polycrystal_in_MRayl": 18.2, "Debye_temperature_from_the_elastic_constants_in_K": 244, "least_lattice_thermal_conductivity_at_300_K_by_Cahill's_model_in_W/(m_K)": 0.53, "lattice_thermal_conductivity_at_300_K_by_Slack's_formula_in_W/(m_K)": 2.4}, "structure": {"origin_choice": 2, "cell": {"a": 4.401, "c": 7.217}, "sites": [["Ba", "2c", 0.25, 0.25, 0.2037], ["Cl", "2c", 0.25, 0.25, 0.649], ["F", "2a", 0.75, 0.25, 0]], "relaxed_in": "MS2", "starting_structure": "a measured one from the Crystallography Open Database"}, "notes_on_the_results": {"notes": ["Sound, from the elastic constants by VASP's MS2: in a polycrystal 3.98 km/s lengthwise and 2.09 in shear, from a bulk modulus of 45.7 GPa, a shear modulus of 20.0 GPa and a density of 4.56 g/cm³. Its acoustic impedance is 18.2 MRayl.", "The three waves' speeds in km/s are 4.04, 2.26 and 2.11 along a; 3.74, 2.11 and 2.11 along c. Over all directions they range from 1.87 to 4.06.", "Debye temperature: 244 K, from a mean speed of 2.34 km/s, which is over the single crystal's directions and weights the slowest waves most.", "Cahill's model gives 0.53 W/(m K) at 300 K for the conductivity that its lattice would have as a glass, which is roughly the least that it could have.", "Slack's formula gives 2.4 W/(m K) at 300 K, for 6 atoms in the primitive cell and a Grüneisen parameter of 1.83, which is only guessed from Poisson's ratio, 0.31. No scattering of phonons was calculated."]}, "run_times": {"this_calculation": ["The learned potential PET-OMat, finite-difference Hessian to precondition DFT's relaxation, 5 runs (6 atoms): 9 to 10 s each on 4 vCPUs (AMD EPYC), summing to 46 s.", "VASP, MS2 relaxation in a fixed cell for the elastic constants, 2 runs (6 atoms, 128 k-points, 3 steps): 1.7 to 1.9 min each on 16 vCPUs (AMD EPYC).", "VASP, MS2 relaxation in a fixed cell for the elastic constants, 3 runs (6 atoms, 128 k-points, 2 steps): 1.7 to 2.4 min each on 4 vCPUs (AMD EPYC), summing to 5.9 min.", "Together these used 84 vCPU-minutes."]}}